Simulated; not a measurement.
{"formula": "CaAg3Al2", "space_group": "Cmmm", "property": "electric field gradients and quadrupole couplings", "method": {"name": "r²SCAN", "program": "dft", "known_error": "In our tests on 74 crystals, 83 quadrupole couplings of various elements lay typically 10% from the measured ones, and within 25% four times in five, though small ones can be far off."}, "notes": ["The gradients are for atoms at rest. Vzz is the tensor's principal value of largest size. A coupling is the size of eQVzz/h, for the isotope's tabulated quadrupole moment Q (Stone, IAEA, INDC(NDS)-0833, 2021). A site's number counts its element's sites in the structure's order."], "caution": "Some of these results are doubtful; see the notes after them.", "values": {"sites": {"Ca": {"Vzz_1e21_V_per_m2": 1.82, "asymmetry": 0.44, "isotope": "43Ca", "quadrupole_coupling_size_MHz": 1.8, "highest_NQR_line_MHz": 0.378}, "Ag1": {"Vzz_1e21_V_per_m2": 8.02, "asymmetry": 0.04}, "Ag2": {"Vzz_1e21_V_per_m2": -5.01, "asymmetry": 0.72}, "Al": {"Vzz_1e21_V_per_m2": 1.06, "asymmetry": 0.77, "Vzz_axis": "at 80° to its shortest bond (to Al)", "isotope": "27Al", "quadrupole_coupling_size_MHz": 3.74, "highest_NQR_line_MHz": 1.03}}}, "structure": {"cell": {"a": 5.371, "b": 9.7, "c": 4.498}, "sites": [["Ca", "2a", 0, 0, 0], ["Ag", "2c", 0.5, 0, 0.5], ["Ag", "4i", 0, 0.3192, 0], ["Al", "4f", 0.25, 0.25, 0.5]], "relaxed_in": "r²SCAN", "starting_structure": "a guess, made by putting other elements into another crystal's structure, and relaxing or resizing it with learned potentials"}, "ground_state": {"method": "r²SCAN", "program": "dft", "energy_above_hull_meV_per_atom": 0, "magnetic_order": "none"}, "notes_on_the_results": {"notes": ["By Löwdin's projections, Al's p orbital along the axis of Vzz holds 0.95 electrons, and the two across it 0.91 each on average. These counts move charge from anions to cations, so they compare only between sites with like neighbours, and to about 0.03 electron. In our tests an imbalance of under 0.2 electron followed the gradient poorly.", "At Ca, Ag1 and Ag2, a coarser mesh of k-points may change the gradient by up to a quarter, or by 0.04 × 10²¹ V/m² where it is small.", "The remaining notes are on the crystal's structure and ground state.", "Learned potentials relaxed some other structures of this formula and put them higher, and DFT didn't calculate them, so one may still be lower."]}, "run_times": {"this_property": ["r²SCAN single point with electric field gradients, 2 runs (6 atoms): 6 s (1,728 k-points) and 12 s (3,240 k-points) on 16 vCPUs (AMD EPYC).", "r²SCAN single point (6 atoms, 768 k-points): 19 s on 4 vCPUs (AMD EPYC).", "Together these used 6.1 vCPU-minutes."]}}